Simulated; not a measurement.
{"formula": "Mg3Ga2Se6", "space_group": "R3", "property": "piezoelectric response", "method": {"name": "r²SCAN+rVV10, from the Berry phases and stresses of strained cells, the Born charges and the vibrations at Γ, at 0 K, with the response to a field in r²SCAN", "program": "dft", "known_error": "In our tests of r²SCAN on three crystals like wurtzite, d₃₃ was 2 to 20% from the measured one, and a soft crystal's coefficients, or those whose electrons' and atoms' parts largely cancel, can be much further off."}, "notes": ["The coefficients are the independent ones of one domain, in Voigt's notation, with x along a and y in the plane of a and b. e is for a held strain, and d for a free crystal. Both change sign in the inverted crystal.", "The remaining notes are on the crystal's structure and ground state.", "The gap in r²SCAN+rVV10 is typically 20 to 30% too narrow, by our tests."], "values": {"largest_longitudinal_e_C_per_m2": 0.22, "largest_longitudinal_d_pC_per_N": 5.9, "largest_shear_d_pC_per_N": 10.5, "size_of_hydrostatic_d_pC_per_N": 2.9, "largest_longitudinal_g_mV_m_per_N": 81.0, "largest_thickness_coupling_k2_percent": 1.1, "largest_shear_thickness_coupling_k2_percent": 2.4, "largest_clamped_film_e31f_C_per_m2": 0.23, "largest_harvesting_figure_GPa": 0.72, "e_C_per_m2": {"e11": -0.08, "e14": 0.01, "e15": -0.15, "e22": 0.0, "e31": -0.17, "e33": 0.11}, "d_pC_per_N": {"d11": -2.5, "d14": 0.9, "d15": -9.2, "d22": 0.2, "d31": -3.1, "d33": 3.3}, "elastic_constants_GPa": {"C11": 55.9, "C12": 25.4, "C13": 24.5, "C33": 80.2, "C44": 16.0, "C14": -0.1, "C15": 0.4}}, "structure": {"cell": {"a": 7.1, "c": 19.692}, "sites": [["Mg", "9b", 0.0051, 0.3132, 0], ["Ga", "3a", 0, 0, 0.1685], ["Ga", "3a", 0, 0, 0.5043], ["Se", "3a", 0, 0, 0.2913], ["Se", "3a", 0, 0, 0.628], ["Se", "3a", 0, 0, 0.9449], ["Se", "9b", 0.0167, 0.3346, 0.1316]], "relaxed_in": "r²SCAN+rVV10", "starting_structure": "a calculated one, made by putting other elements into a structure from the Materials Project or the Crystallography Open Database and relaxing it with the learned potential PET-OMat"}, "ground_state": {"method": "r²SCAN+rVV10", "program": "dft", "energy_above_hull_meV_per_atom": 55, "magnetic_order": "none"}, "notes_on_the_results": {"notes": ["The longitudinal e is largest in size along (x, y, z) = (0.89, 0.00, 0.46), at −0.22 C/m². Of that, +0.21 comes from the electrons with the atoms held, and −0.43 from the atoms' shifts.", "A plate's most nearly longitudinal thickness vibration has a coupling k² of up to 1.1%, with the plate's normal along (x, y, z) = (0.90, 0.00, 0.43). Along it, the static permittivity with the cell held is 8.1, and the stiffness against stretching is 57 GPa. A shear thickness vibration's k² is up to 2.4%, with the normal along (x, y, z) = (0.00, 1.00, 0.00). Its motion is along (x, y, z) = (−0.40, 0.00, 0.92), with an e of 0.17 C/m² in size and a stiffness at zero field of 16.1 GPa. The static permittivity along that normal is 8.0.", "In a film that its substrate holds in the plane, the transverse coefficient e₃₁,f, which is the charge on its faces for a stretch in the plane, is up to 0.23 C/m² in size, with the film's normal along (x, y, z) = (−0.65, −0.65, 0.41). With that normal, e₃₁,f is +0.23 C/m² for a stretch along (x, y, z) = (0.43, 0.14, 0.89), against +0.05 for one across that. Of the +0.23, −0.43 comes from the electrons with the atoms held, and +0.66 from the atoms' shifts. The harvesting figure e₃₁,f²/ε is up to 0.72 GPa, with the normal along (x, y, z) = (−0.65, −0.65, 0.41), where the film's relative permittivity is 8.2.", "In size, the largest longitudinal d is 5.9 pC/N, along (x, y, z) = (0.89, 0.00, 0.45). The largest voltage coefficient g of a plate with electrodes on its faces, which is d over the free crystal's permittivity, both along its normal, is 81.0 mV m/N, along (x, y, z) = (0.90, 0.00, 0.44). The largest shear coefficient of any cut is 10.5 pC/N in size, with the field along (x, y, z) = (0.00, 1.00, 0.00), and the shear in a plane that contains the field. The hydrostatic coefficient, which is the polarisation that an equal pressure on all sides gives, is 2.9 pC/N in size. For a field along the polar axis, in whichever sense gives the larger result, the least of the three principal strain coefficients is −3.1 pC/N."]}, "run_times": {"this_property": ["r²SCAN+rVV10 finite-difference Γ-point phonons with their ground state (11 atoms, 4×4×4 k-mesh): 58 s on 16 vCPUs (AMD EPYC).", "r²SCAN DFPT permittivity and Born charges with their ground state (11 atoms, 4×4×4 k-mesh, further k-points of its own for the field's response): 25 s on 16 vCPUs (AMD EPYC).", "r²SCAN+rVV10 single point with Berry-phase polarisation (11 atoms, 5×5×5 k-mesh): 30 s on 4 vCPUs (Intel Xeon).", "r²SCAN+rVV10 single point with Berry-phase polarisation, 4 runs (11 atoms, 5×5×5 k-mesh): 27 to 44 s each on 16 vCPUs (Intel Xeon), summing to 2.1 min.", "Together these used 59 vCPU-minutes."]}}